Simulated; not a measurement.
{"formula": "ZrTi2S", "space_group": "Pnma", "property": "relaxed structure and formation energy", "method": {"name": "r²SCAN", "program": "dft", "known_error": "On compounds other than oxides and halides in our tests, it missed measured formation enthalpies by 0.06 eV per atom and volumes by 1.6% on average. Its competing phases and elements may have used any of our builds. Put on one zero, their energies agreed within 0.13 meV per atom in nine of ten, but about one magnetic run in fifty ended in another state."}, "notes": ["A learned potential took the relaxation's first steps, and DFT finished it. No distortion of lower symmetry was looked for, except any that an order of spins or orbitals brings, so the crystal may be unstable against one.", "The hull is built from a list of measured and predicted phases of these elements, in the same method. Most of those were relaxed by a learned potential and then loosely by DFT, which in a few left the potential's cell as it was.", "In our tests the cohesive energies of 22 transition metals missed by 0.4 eV per atom on average, and a compound carries its elements' errors in proportion.", "The states at the Fermi level are averaged over about 0.1 eV."], "values": {"formation_energy_eV_per_atom": -0.949, "energy_above_hull_meV_per_atom": 24, "cohesive_energy_eV_per_atom": 5.45, "band_gap_eV": 0.0, "states_at_fermi_level_per_eV_per_atom": 0.52, "unenhanced_sommerfeld_coefficient_mJ_per_K2_per_mol_of_atoms": 1.22, "density_g_per_cm3": 5.55, "volume_Å3_per_atom": 16.39, "magnetic_order": "none", "dimensions_of_bonding": 3, "is_polar": false, "nearest_neighbours_Å": {"Ti–S": 2.49, "Zr–S": 2.65}, "neighbours": {"Zr": "3 S (1 at 2.65, 1 at 2.68 and 1 at 2.83 Å), 10 Ti at 2.97 to 3.27 Å and 2 Zr at 3.56 Å", "Ti": "3 S (1 at 2.49, 1 at 2.51 and 1 at 2.61 Å), 4 Ti (3 at 2.84 and 1 at 3.12 Å) and 5 Zr at 2.97 to 3.27 Å", "S": "6 Ti (2 at 2.49, 2 at 2.51 and 2 at 2.61 Å) and 3 Zr (1 at 2.65, 1 at 2.68 and 1 at 2.83 Å) [STi₆Zr₃ tricapped trigonal prism]"}, "lowest_mixture_of_other_formulas": [{"formula": "ZrS", "space_group": "P-6m2", "share_of_atoms": 0.5, "formation_energy_eV_per_atom": -1.859, "structure_is_by_analogy": true}, {"formula": "Ti", "share_of_atoms": 0.5}], "energy_above_that_mixture_meV_per_atom": -20}, "structure": {"cell": {"a": 6.543, "b": 7.675, "c": 5.222}, "sites": [["Zr", "4c", 0.021, 0.25, 0.1145], ["Ti", "8d", 0.1843, 0.047, 0.6254], ["S", "4c", 0.3886, 0.25, 0.9005]], "relaxed_in": "r²SCAN", "before_relaxation": {"source": "a calculated one from the Open Quantum Materials Database", "space_group": "Pnma", "cell": {"a": 6.561, "b": 7.667, "c": 5.216}, "sites": [["Zr", "4c", 0.0201, 0.25, 0.1122], ["Ti", "8d", 0.1843, 0.0472, 0.6265], ["S", "4c", 0.3886, 0.25, 0.9015]]}}, "notes_on_the_results": {"notes": ["Through its 3 S, Zr shares edges with 2 Ti, and corners with 6 Zr (Zr–S–Zr 84 to 143°) and 14 Ti. Through its 3 S, Ti shares edges with 1 Zr and 2 Ti, and corners with 7 Zr and 11 Ti (Ti–S–Ti 67 to 141°).", "The formation energy is relative to ω-Zr (lower in r²SCAN than its usual form), ω-Ti (lower in r²SCAN than its usual form) and orthorhombic S₈.", "The crystal lies 24 meV per atom above another structure of this formula, one from Alexandria in space group Cmcm. That structure has a formation energy of −0.974 eV per atom and 16.4 Å³ per atom, and is listed with 8 atoms in its primitive cell. On its own mesh of k-points, that structure's gap is zero in r²SCAN.", "No lower state came from starting with parallel or opposed spins."]}, "run_times": {"relaxation_and_ground_state": ["The learned potential PET-MAD, first guess at the structure, which DFT may not use (16 atoms): 10 s on 4 vCPUs (AMD EPYC).", "r²SCAN single point, 2 runs (16 atoms): 13 s (120 k-points, light settings) and 26 s (54 k-points, spin-polarised) on 4 vCPUs (Intel Xeon).", "r²SCAN single point, 9 runs (16 atoms): from 11 s to 27 s (both of those: 120 k-points, spin-polarised, light settings) on 16 vCPUs (Intel Xeon), summing to 2.4 min.", "r²SCAN relaxation (16 atoms, 144 k-points, 7 steps): 19 s on 16 vCPUs (Intel Xeon).", "r²SCAN single point with band energies (16 atoms, 180 k-points, bands at 170 k-points): 11 s on 16 vCPUs (AMD EPYC).", "Together these used 49 vCPU-minutes."]}}